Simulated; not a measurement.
{"formula": "Hg9(AsO4)4", "space_group": "R3c", "property": "electric field gradients and quadrupole couplings", "method": {"name": "r²SCAN", "program": "dft", "known_error": "These runs use's own PAW data, which differ from the ground state's."}, "notes": ["The gradients are for atoms at rest. Vzz is the tensor's principal value of largest size. A coupling is the size of eQVzz/h, for the isotope's tabulated quadrupole moment Q (Stone, IAEA, INDC(NDS)-0833, 2021). A site's number counts its element's sites in the structure's order.", "Spin–orbit coupling is left out, which can move the gradients at and beside Hg. In our tests it moved some heavy elements' by next to nothing, and Bi's in Bi₂Se₃ by over half.", "The remaining notes are on the crystal's structure and ground state.", "The gap in r²SCAN is typically 20 to 30% too narrow, by our tests."], "caution": "Some of these results are doubtful; see the notes after them.", "structure": {"cell": {"a": 16.736, "c": 10.958}, "sites": [["Hg", "18b", 0.0314, 0.2089, 0], ["Hg", "18b", 0.0636, 0.4952, 0.4406], ["Hg", "18b", 0.1653, 0.0582, 0.7981], ["As", "6a", 0, 0, 0.0836], ["As", "18b", 0.0933, 0.4073, 0.1672], ["O", "6a", 0, 0, 0.4319], ["O", "18b", 0.0078, 0.0978, 0.1457], ["O", "18b", 0.0117, 0.2972, 0.1349], ["O", "18b", 0.0452, 0.4649, 0.235], ["O", "18b", 0.1409, 0.4669, 0.0377], ["O", "18b", 0.1722, 0.4033, 0.2626]], "relaxed_in": "r²SCAN", "starting_structure": "a calculated one from the Materials Project"}, "values": {"sites": {"Hg1": {"Vzz_1e21_V_per_m2": -26.8, "asymmetry": 0.98, "isotope": "201Hg", "quadrupole_coupling_size_MHz": 251, "highest_NQR_line_MHz": 144}, "Hg2": {"Vzz_1e21_V_per_m2": -30.5, "asymmetry": 0.76, "Vzz_axis": "at 29° to its shortest bond (to O)", "isotope": "201Hg", "quadrupole_coupling_size_MHz": 285, "highest_NQR_line_MHz": 156}, "Hg3": {"Vzz_1e21_V_per_m2": -32.7, "asymmetry": 0.79, "Vzz_axis": "at right angles to c", "isotope": "201Hg", "quadrupole_coupling_size_MHz": 306, "highest_NQR_line_MHz": 168}, "As1": {"Vzz_1e21_V_per_m2": -5.87, "asymmetry": 0.0, "isotope": "75As", "quadrupole_coupling_size_MHz": 44.2, "highest_NQR_line_MHz": 22.1}, "As2": {"Vzz_1e21_V_per_m2": 2.31, "asymmetry": 0.7, "isotope": "75As", "quadrupole_coupling_size_MHz": 17.4, "highest_NQR_line_MHz": 9.37}, "O1": {"Vzz_1e21_V_per_m2": 13.8, "asymmetry": 0.0, "isotope": "17O", "quadrupole_coupling_size_MHz": 8.53, "highest_NQR_line_MHz": 2.56}, "O2": {"Vzz_1e21_V_per_m2": 10.3, "asymmetry": 0.78, "isotope": "17O", "quadrupole_coupling_size_MHz": 6.4, "highest_NQR_line_MHz": 1.76}, "O3": {"Vzz_1e21_V_per_m2": 12.6, "asymmetry": 0.66, "isotope": "17O", "quadrupole_coupling_size_MHz": 7.79, "highest_NQR_line_MHz": 2.18}, "O4": {"Vzz_1e21_V_per_m2": 12.0, "asymmetry": 0.31, "isotope": "17O", "quadrupole_coupling_size_MHz": 7.42, "highest_NQR_line_MHz": 2.18}, "O5": {"Vzz_1e21_V_per_m2": 12.5, "asymmetry": 0.68, "isotope": "17O", "quadrupole_coupling_size_MHz": 7.72, "highest_NQR_line_MHz": 2.15}, "O6": {"Vzz_1e21_V_per_m2": 11.8, "asymmetry": 0.59, "isotope": "17O", "quadrupole_coupling_size_MHz": 7.28, "highest_NQR_line_MHz": 2.06}}}, "ground_state": {"method": "r²SCAN", "program": "dft", "energy_above_hull_meV_per_atom": 1, "magnetic_order": "none"}, "notes_on_the_results": {"notes": ["We haven't compared a gradient at Hg1, Hg2 and Hg3 with measurement, so the known error doesn't cover it.", "Where the asymmetry is near 1, Vzz's sign and axis say little."]}, "run_times": {"this_property": ["r²SCAN single point with electric field gradients (58 atoms, 54 k-points): 3.5 min on 4 vCPUs (Intel Xeon)."]}}